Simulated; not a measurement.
{"formula": "Ba2AsSe3Br", "space_group": "Pnma", "property": "point defect", "of": {"defect": "Nd on Ba's site", "site": ["Ba", "4c", 0.1592, 0.25, 0.6901]}, "method": {"name": "HSE06 supercell at one k-point, with the atoms held where r²SCAN+rVV10 left them after a search in PBEsol, and corrected for its size, with the 4f electrons of Nd held in the core, as many as Nd³⁺ has", "program": "VASP 6.6.1, with our DFT code for the band gap and the permittivities, and pydefect 0.10.1 for the correction", "known_error": "This sort of defect wasn't checked systematically, but donors' levels deeper than 0.1 eV were 0.3 eV from measured ones on average, and anion vacancies' 0.5 eV; any level at which the 4f shell of Nd gains or loses an electron is missing, and so is any charge that needs one."}, "notes": ["Charges from +1 to −1 were calculated, in a supercell of 56 atoms whose images lie 12.3 Å apart. There, at one mean-value k-point, away from Γ, VASP relaxed 14 defect structures with PBEsol, and then, with r²SCAN+rVV10, the best at each charge that the defect held. A relaxation stops, often at its first step in the second functional, once it is predicted to gain under 4 meV more in the first or 8 meV in the second, and that gain is counted. One that runs out of steps may have up to 50 meV left. The size correction (after Kumagai and Oba) uses a static permittivity of 9 to 25 by axis. Of two sites it is on the one that is lowest at a charge of +1, by 0.15 eV in PBEsol. Its other charges were started only there, and on another site its levels may differ.", "The 4f electrons of Nd are held in the core, so any band edge, level or trapping that they would bring is left out.", "This Nd has its usual valence at a charge of +1, so at −1 the last electrons may be trapped on the host's atoms beside it. Only the nearest neighbours are listed, so longer bonds may be left out.", "The remaining notes are on the crystal's structure and ground state.", "The gap in r²SCAN+rVV10 is typically 20 to 30% too narrow, by our tests."], "caution": "Some of these results are doubtful; see the notes after them.", "structure": {"cell": {"a": 12.281, "b": 7.091, "c": 9.993}, "sites": [["Ba", "4c", 0.1291, 0.25, 0.1421], ["Ba", "4c", 0.1592, 0.25, 0.6901], ["As", "4c", 0.4117, 0.25, 0.9715], ["Se", "4c", 0.395, 0.25, 0.2089], ["Se", "8d", 0.209, 0.0017, 0.4175], ["Br", "4c", 0.4479, 0.25, 0.6081]], "relaxed_in": "r²SCAN+rVV10", "starting_structure": "a calculated one from the Open Quantum Materials Database"}, "values": {"host_band_gap_eV": 2.59, "stable_charges": null, "transition_levels": [{"charges": "+1/-1", "above_valence_band_eV": null, "below_conduction_band_eV": null}]}, "ground_state": {"method": "r²SCAN+rVV10", "program": "our DFT code", "energy_above_hull_meV_per_atom": 0, "magnetic_order": "none"}, "notes_on_the_results": {"notes": ["VASP then ran HSE06 on four of the defect's structures and on the perfect cell, with the atoms held. Those are the states that were stable in r²SCAN or might become so, and the hybrid hasn't tested any other charge. The valence-band top is the perfect cell's highest level, moved by r²SCAN's step from its k-point to the true top, and the gap of 2.6 eV is HSE06's by our DFT code.", "As the Fermi level rises through the gap, the defect's charge seems to go from +1 to −1. (+1/−1) isn't settled: at a charge of 0, the study in r²SCAN, with self-interaction taken out, traps its electron, and the hybrid binds it less than that study does, and by under 0.6 eV if at all, on a structure from that study. Whatever that state's energy, the charges +1 and −1 cross 2.04 eV above the valence-band top and 0.55 eV below the conduction-band bottom, so the donor level is at least that deep. The charge of −1 may not be stable at all, since the state at a charge of 0 may lie lower.", "Counting from the valence-band top, the study from r²SCAN+rVV10's energies, in the same gap, has (+1/−1) at 1.94 eV.", "At a charge of +1, it has 2 Br at 3.03 to 3.49 Å, 5 Se at 3.08 to 3.12 Å and 1 As at 3.36 Å, where Ba had 2 Br at 3.29 to 3.64 Å, 6 Se at 3.30 to 3.61 Å and 1 As at 3.44 Å (of which 1 Se is now 4.07 Å away). At a charge of −1, it has 5 Se at 2.86 to 3.28 Å, 2 Br at 3.12 to 3.48 Å and 1 As at 3.32 Å, where Ba had 2 Br at 3.29 to 3.64 Å, 6 Se at 3.30 to 3.61 Å and 1 As at 3.44 Å (of which 1 Se is now 4.19 Å away), and one As atom has moved 1.0 Å away from the defect's site.", "These further numbers aren't settled. A state at a charge of 0 isn't counted, since a carrier is bound less than in r²SCAN with its self-interaction taken out. If it is counted, then by HSE06's own states, at +1, 0 and −1, the metastable (+1/0) lies 0.31 eV below the conduction-band bottom.", "HSE06 often makes so wide a gap too narrow, by a few tenths of an eV or, in the widest, by over 2 eV, so levels may lie further from one edge or both than is given, and one just inside the true gap may be missed."]}, "run_times": {"this_property": ["Our DFT code, r²SCAN single point (28 atoms, 12 k-points): 19 s on 4 vCPUs (Intel Xeon).", "Our DFT code, r²SCAN single point (28 atoms, 54 k-points): 11 s on 16 vCPUs (AMD EPYC).", "Our DFT code, r²SCAN single point with band energies, 3 runs (28 atoms): from 14 s (24 k-points, bands at 4 k-points) to 52 s (12 k-points, bands at 49 k-points) on 16 vCPUs (Intel Xeon), summing to 99 s.", "Our DFT code, HSE06 single point with band energies (28 atoms, 12 k-points, bands at 3 k-points): 6.1 min on 32 vCPUs (Intel Xeon).", "Our DFT code, r²SCAN DFPT Γ-point phonons, permittivity and Born charges with their ground state (28 atoms, 24 k-points, 72-point k-mesh for the density and further k-points of its own for the field's response): 9.6 min on 16 vCPUs (Intel Xeon).", "Our DFT code, r²SCAN DFPT Γ-point phonons with their ground state (28 atoms, 72 k-points): 7.7 min on 16 vCPUs (Intel Xeon).", "pydefect, finite-size charge corrections, 20 runs: 2 to 4 s each on 4 vCPUs, summing to 52 s.", "Its runs, timed or not, include those on the perfect crystal, and the semilocal search for the defect's structures."]}}